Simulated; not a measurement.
{"formula": "CaW2O6", "space_group": "C2/m", "property": "band gap", "method": {"name": "HSE06, without phonons or spin–orbit coupling", "program": "dft", "known_error": "In our one test on a magnet of a 4d or 5d metal HSE06's gap was about 2 eV wider than the measured one, and in 44 magnetic insulators of 3d metals it missed by 0.7 eV on average."}, "notes": ["Those differ slightly, which adds to the error of any difference between the runs, and can by itself fail a check.", "The least direct gap is taken within one spin.", "HSE06's band edges were sought on its k-mesh, at points where the ground state's bands lie at or near their edges, and where its own levels pointed to a narrower gap. So a place that symmetry doesn't fix is usually taken from those bands, and is only rough.", "Spin–orbit coupling, which is left out, may change this gap.", "An atomic sphere holds only a third to three quarters of a 4d or 5d ion's spin.", "Coordinates of k are in the reciprocal axes of the conventional cell.", "The remaining notes are on the crystal's structure and ground state.", "The gap in r²SCAN+U may be too narrow, but a U on Mo or W can also open a gap in a crystal that is really a metal.", "The magnetic orders were compared without spin–orbit coupling, which is strong on W, and can change which is lowest.", "r²SCAN+U can choose the wrong magnetic order, or give one to a crystal that really has none.", "A U can give moments to a compound with one d electron that really has none, as it does the metal SrVO₃, and VO₂, whose ions really pair.", "With a U, an order of the d orbitals can distort a crystal far more than it really does."], "caution": "Some of these results are doubtful; see the notes after them.", "structure": {"cell": {"a": 5.1, "b": 9.525, "c": 4.907, "beta": 91.25}, "sites": [["Ca", "2a", 0, 0, 0], ["W", "4h", 0, 0.3407, 0.5], ["O", "4i", 0.3701, 0, 0.7177], ["O", "8j", 0.1894, 0.182, 0.2867]], "relaxed_in": "r²SCAN+U (U = 3 eV on W)", "starting_structure": "a calculated one from the Alexandria database"}, "values": {"band_gap_eV": 1.78, "gap_type": "indirect", "valence_top_at": "near k = (0, 0.5, 0.5)", "conduction_bottom_at": "zone-boundary point k = (0.5, 0.5, 0)", "least_direct_gap_eV": 1.81, "least_direct_gap_at": "zone-boundary point k = (0.5, 0.5, 0)", "band_gap_with_spin_orbit_eV": null, "sizes_of_the_largest_moments_within_atomic_spheres_μB": {"W": 0.44}}, "ground_state": {"method": "r²SCAN+U", "program": "dft", "energy_above_hull_meV_per_atom": 84, "band_gap_eV": 1.95, "band_gap_with_spin_orbit_eV": 1.94, "magnetic_order": "ferromagnetic", "kind_of_order_is_decided_in_this_method": false}, "notes_on_the_results": {"notes": ["Both edges belong to the majority spin.", "HSE06 can hold up moments and open a false gap in a compound of a 4d or 5d metal that is really a metal, as many ruthenates and molybdates are.", "HSE06 with spin–orbit coupling isn't set up here for magnets. The change that the coupling makes in r²SCAN+U would leave a gap of 1.77 eV, but what it does to this partly filled shell there needn't hold in HSE06.", "The remaining notes are on the crystal's structure and ground state.", "The crystal's relaxation began in space group P-31m with 9 atoms in the primitive cell, and didn't keep that symmetry.", "One compound that might be among its lowest competing phases, W₈O₂₁ (from the Materials Project, space group Pbam, with 116 atoms in its primitive cell), went uncalculated, so the energy above the hull may be too low.", "The magnetic order is undecided, since an order that lay near or below parallel spins in rougher runs has no final run on this structure.", "A U works against bonds between atoms of Mo or W, and favours moments in their place: in our tests with r²SCAN, it removed the pairs of MoO₂'s measured structure, and took the real La₂Mo₂O₇ from 9 to 67 meV per atom above the hull. Here such atoms have moments and lie near enough to bond, so those moments, the structure and any gap may be false, and the crystal may seem more stable than it is."]}, "run_times": {"this_property": ["HSE06 single point with band energies (9 atoms, 64 k-points, bands at 4 k-points, spin-polarised): 22 s on 16 vCPUs (AMD EPYC).", "PBEsol+U single point, 2 runs (9 atoms, 3×3×3 k-mesh, spin-polarised): 4 to 5 s each on 4 vCPUs (Intel Xeon).", "PBEsol+U search for the lowest filling of the orbitals (9 atoms, 3×3×3 k-mesh, spin-polarised, light settings): 21 s on 4 vCPUs (Intel Xeon).", "HSE06 single point with band energies (9 atoms, 64 k-points, bands at 4 k-points, spin-polarised): 74 s on 16 vCPUs (AMD EPYC).", "Together these used 28 vCPU-minutes."]}}